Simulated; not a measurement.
{"formula": "Np2O4F", "space_group": "C2/m", "property": "electric field gradients and quadrupole couplings", "method": {"name": "r²SCAN+U (U = 1 eV on Np)", "program": "dft", "known_error": "In our tests on 74 crystals, none a known magnet or with a U, 83 quadrupole couplings lay typically 10% from the measured ones, but small ones can be far off, and in four salts with nearly degenerate d orbitals Fe's Mössbauer splittings were mostly 1.6 to 3 times too large."}, "notes": ["The gradients are for atoms at rest. Vzz is the tensor's principal value of largest size. A coupling is the size of eQVzz/h, for the isotope's tabulated quadrupole moment Q (Stone, IAEA, INDC(NDS)-0833, 2021). A site's number counts its element's sites in the structure's order.", "Spin–orbit coupling is left out, which can move the gradients at and beside Np. In our tests it moved some heavy elements' by next to nothing, and Bi's in Bi₂Se₃ by over half.", "The gradients are those of the magnetic state, whose order, uneven filling of the orbitals or slight distortion can give a site a gradient or an asymmetry that the structure's symmetry forbids. Where it makes a site's atoms differ, the largest is given. An NQR line leaves out the hyperfine field of that order, which would split it.", "The remaining notes are on the crystal's structure and ground state.", "The ground state's moments on neptunium are the spins alone, without the orbital moments that spin–orbit coupling brings. The real moments on neptunium, and their order, may be quite different, or they may vanish.", "r²SCAN+U can choose the wrong magnetic order, or give one to a crystal that really has none."], "caution": "Some of these results are doubtful; see the notes after them.", "structure": {"cell": {"a": 6.68, "b": 3.665, "c": 8.208, "beta": 108.66}, "sites": [["Np", "4i", 0.0951, 0, 0.292], ["O", "4i", 0.2021, 0, 0.5998], ["O", "4i", 0.4025, 0, 0.2188], ["F", "2a", 0, 0, 0]], "relaxed_in": "r²SCAN+U (U = 1 eV on Np)", "starting_structure": "a calculated one from the Alexandria database"}, "values": {"sites": {"Np": {"Vzz_1e21_V_per_m2": null}, "O1": {"Vzz_1e21_V_per_m2": 1.18, "asymmetry": 0.91, "Vzz_axis": "along b", "isotope": "17O", "quadrupole_coupling_size_MHz": 0.731, "highest_NQR_line_MHz": 0.196}, "O2": {"Vzz_1e21_V_per_m2": 2.31, "asymmetry": 0.78, "Vzz_axis": "along b", "isotope": "17O", "quadrupole_coupling_size_MHz": 1.43, "highest_NQR_line_MHz": 0.392}, "F": {"Vzz_1e21_V_per_m2": 8.63, "asymmetry": 0.18}}}, "ground_state": {"method": "r²SCAN+U", "program": "dft", "energy_above_hull_meV_per_atom": 89, "magnetic_order": "antiferromagnetic", "kind_of_order_is_decided_in_this_method": false}, "notes_on_the_results": {"notes": ["In 10²¹ V/m², Vzz comes out as +21.6 (asymmetry 0.52) at Np. That isn't given as a value, since the f shell may be partly filled, and this calculation can't be relied on for which of its orbitals are filled.", "By Löwdin's projections, O1's p orbital along the axis of Vzz holds 1.57 electrons, and the two across it 1.61 each on average; O2's p orbital along the axis of Vzz holds 1.53 electrons, and the two across it 1.61 each on average. These counts move charge from anions to cations, so they compare only between sites with like neighbours, and to about 0.03 electron. In our tests an imbalance of under 0.2 electron followed the gradient poorly.", "At F, a coarser mesh of k-points may change the gradient by up to a quarter, or by 0.04 × 10²¹ V/m² where it is small.", "Where the asymmetry is near 1, Vzz's sign and axis say little.", "The remaining notes are on the crystal's structure and ground state.", "The crystal's relaxation began in space group R-3m with 7 atoms in the primitive cell, and didn't keep that symmetry.", "The magnetic order is undecided, since the lowest states are too close to rank with confidence.", "The electrons with a U may settle in several states, and this is the lowest that a search found in this cell. An order of f orbitals can distort a crystal far more here than it really does.", "The crystal comes out as a metal with its U, which suits insulators: a U favours moments, and an order of charges or orbitals that would open a gap can be missed."]}, "run_times": {"this_property": ["r²SCAN+U single point with electric field gradients, 2 runs (14 atoms, spin-polarised): 2.4 min (480 k-points) and 4.9 min (1,156 k-points) on 16 vCPUs (Intel Xeon).", "r²SCAN+U single point (14 atoms, 480 k-points, spin-polarised): 1.8 min on 16 vCPUs (Intel Xeon).", "Together these used 2.4 vCPU-hours."]}}